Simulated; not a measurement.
{"formula": "RbBaCrF6", "space_group": "Imma", "property": "electric field gradients and quadrupole couplings", "method": {"name": "r²SCAN+U (U = 1 eV on Cr)", "program": "dft", "known_error": "In our tests on 74 crystals, none a known magnet or with a U, 83 quadrupole couplings lay typically 10% from the measured ones, but small ones can be far off, and in four salts with nearly degenerate d orbitals Fe's Mössbauer splittings were mostly 1.6 to 3 times too large."}, "notes": ["The gradients are for atoms at rest. Vzz is the tensor's principal value of largest size. A coupling is the size of eQVzz/h, for the isotope's tabulated quadrupole moment Q (Stone, IAEA, INDC(NDS)-0833, 2021). A site's number counts its element's sites in the structure's order.", "The gradients are those of the magnetic state, whose order, uneven filling of the orbitals or slight distortion can give a site a gradient or an asymmetry that the structure's symmetry forbids. Where it makes a site's atoms differ, the largest is given. An NQR line leaves out the hyperfine field of that order, which would split it.", "The remaining notes are on the crystal's structure and ground state.", "In our tests on five chlorides and bromides, the gap in r²SCAN with a U was up to 1.5 eV too narrow. We have tested no fluoride, whose gap may be several eV too narrow.", "r²SCAN+U can choose the wrong magnetic order, or give one to a crystal that really has none."], "caution": "Some of these results are doubtful; see the notes after them.", "structure": {"cell": {"a": 7.508, "b": 8.505, "c": 10.164}, "sites": [["Rb", "4e", 0, 0.25, 0.5878], ["Ba", "4a", 0, 0, 0], ["Cr", "4c", 0.25, 0.25, 0.25], ["F", "4e", 0, 0.25, 0.1895], ["F", "4e", 0, 0.25, 0.8643], ["F", "16j", 0.2056, 0.0932, 0.378]], "relaxed_in": "r²SCAN+U (U = 1 eV on Cr)", "starting_structure": "a calculated one from the Alexandria database"}, "values": {"sites": {"Rb": {"Vzz_1e21_V_per_m2": -5.52, "asymmetry": 0.64, "Vzz_axis": "along c (towards a neighbouring F)", "isotope": "87Rb", "quadrupole_coupling_size_MHz": 17.8, "highest_NQR_line_MHz": 9.5}, "Ba": {"Vzz_1e21_V_per_m2": 10.6, "asymmetry": 0.34, "isotope": "137Ba", "quadrupole_coupling_size_MHz": 60.5, "highest_NQR_line_MHz": 30.8}, "Cr": {"Vzz_1e21_V_per_m2": 7.3, "asymmetry": 0.0, "isotope": "53Cr", "quadrupole_coupling_size_MHz": 26.5, "highest_NQR_line_MHz": 13.2}, "F1": {"Vzz_1e21_V_per_m2": 9.8, "asymmetry": 0.29}, "F2": {"Vzz_1e21_V_per_m2": -0.74, "asymmetry": 0.97}, "F3": {"Vzz_1e21_V_per_m2": 7.73, "asymmetry": 0.13}}}, "ground_state": {"method": "r²SCAN+U", "program": "dft", "energy_above_hull_meV_per_atom": 54, "magnetic_order": "ferromagnetic", "kind_of_order_is_decided_in_this_method": false}, "notes_on_the_results": {"notes": ["Where the asymmetry is near 1, Vzz's sign and axis say little.", "The remaining notes are on the crystal's structure and ground state.", "The magnetic order is undecided, since the lowest states are too close to rank with confidence.", "The gap depends on the order: in r²SCAN+U and on the same k-points, another state, with opposed spins and no net moment, has a gap that is 0.07 eV wider."]}, "run_times": {"this_property": ["r²SCAN+U single point with electric field gradients (18 atoms, 128 k-points, spin-polarised): 23 s on 16 vCPUs (Intel Xeon)."]}}